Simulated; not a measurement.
{"step": "Si3H8* + Cl* → SiH3SiH2SiH2* + HCl*", "face": "hexagonal MoSi₂(10-11)", "about": "Part of a network of reactions for the thermal atomic layer deposition of MoSi2 on itself. The slab was cut from the crystal at rev-vdW-DF2's lattice (a = 4.612, c = 6.600 Å), and is 6.8 Å thick, with its lowest 45% of atoms held and Si outermost. In rev-vdW-DF2 it had the lowest surface energy, by only 0.7%, of 24 endings of 6 low-index faces that aren't polar, each in its smallest cell, at chemical potentials midway between those of the film's equilibria with its two neighbouring solids. In rev-vdW-DF2's tests of this slab with Cl, CO and an adatom, a finer k-mesh than the energies' moved an energy of adsorption by up to 0.02 eV (1.5%), a wider cell (where the site was the same) by 0.02 eV (1.3%), and more held layers by 0.03 eV (2.0%), where the percentages are of those energies' mean size. The solid MoSi2 of a cycle's reactions is the usual form, against which this one's static energy is +0.028 eV an atom in rev-vdW-DF2. The film is taken to be this form of the crystal, though it may grow in another, or be amorphous.", "method": "Plane-wave PAW DFT in our DFT code. rev-vdW-DF2 made the structures and vibrations, from starts that learned potentials proposed, and r²SCAN+rVV10, optB88-vdW and RPBE are single points on those structures. optB88-vdW is close kin to rev-vdW-DF2, so their agreement shows little, and RPBE has no dispersion, so it binds large fragments too weakly. A star marks what is adsorbed. Each fragment is alone in its cell on a clean face, where a film that grows is crowded and rough. Energies are electronic, with no zero-point energy unless they say so. The slab is Mo18Si42, with its lowest 27 atoms held, in a cell of 1.07 nm² by 25 Å, with a dipole correction. Its k-mesh is 2×2 shifted for structures and 3×3 for energies, which are extrapolated from a Gaussian smearing of 0.2 eV. Each energy had a search for lower electronic states. rev-vdW-DF2's also tested for a magnet, and the other methods have spin only where it found one. Wavenumbers are with the slab held still, so by the reduced mass the stretch of a bond to one of its atoms is too low, by up to about half where that atom is much the lighter. Reactants and products are each at their lowest found, and apart, from runs that aren't among those timed here. For a metal complex that any cycle doses, a whole silane, H2, O2, O3 and N2O, that is only among the forms in which it lands from the gas. Atoms count as bonded within 1.22 times the sum of their covalent radii plus 0.1 Å, and hollows of different stacking aren't told apart.", "search": "The learned potential PET-MAD began 36 scans and 80 guesses with the bonds half made, and refined the lowest, which it also tried at 24 other places. Another learned potential climbed from 32 copies of the lowest tops. DFT tried 2 of the lowest paths, and a lower one may exist. Moves between sites and conformers are taken to be faster than the step. One calculator jumped between all these structures, which is the likely cause of any warning on its trajectory's energy.", "known_errors": ["Against 15 barriers of small molecules on Ru, Rh, Ir and NiAl, derived from measurements (three are those of functionals that match molecular beams, one of them RPBE), the mean absolute error was 0.41 eV (46% of the mean size) in rev-vdW-DF2, 0.50 (55%) in r²SCAN+rVV10, 0.35 (39%) in optB88-vdW and 0.16 (18%) in RPBE. On average rev-vdW-DF2 put the 7 from the gas 0.56 eV (77%) too low, the 5 splittings on the surface 0.29 eV (31%) too low and the 3 recombinations 0.28 eV (22%) too high. In rev-vdW-DF2, 29 differences between them of over 0.2 eV (0.87 on average) were 58% off, and 86% had the right sign. So rev-vdW-DF2 missed our pass mark (0.2 eV and 25%, with differences under 50% off and 85% right in sign). RPBE met it. Trends between faces are barely tested. No measured case had a halogen, a precursor or a large ligand, or was on Mo or a silicide.", "A random 162 steps were searched again on PET-MAD alone, about three times as hard and from another seed. In rev-vdW-DF2 its top was over 0.1 eV lower (about 14% of a typical barrier) in 24, and that much higher in 11. Only 10 of the lower ones were converged saddles that lead to the products, and those were at most 0.5 eV lower.", "As a test of the program alone, VASP made r²SCAN+rVV10 single points on the same structures for 1099 steps of smaller fragments without spin. Its barriers differed from our DFT code's by a mean 0.004 eV (0.6% of their mean size), and by at most 0.03."], "outcome": "The top is a saddle that was converged on DFT's forces, with a negative curvature along its mode. DFT relaxations from its two sides gave the structures before and after it. Those could stop at 0.05 eV/Å, so either may be a shelf and no true minimum.", "reaction_energy_eV": {"rev-vdW-DF2": 0.28, "r²SCAN+rVV10": 0.26, "optB88-vdW": 0.54, "RPBE": 0.44, "range": "0.28 eV, 74% of their mean size (0.28 eV without RPBE)", "signs": "agree"}, "in_rev-vdW-DF2": {"apart": {"Si3H8*": "no bond to the slab", "Cl*": "Cl to 1 Mo and 1 Si", "HCl*": "no bond to the slab", "SiH3SiH2SiH2*": "Si to 1 Si; Si to 1 Mo and 1 Si; H to 1 Mo and 1 Si; H to 1 Si"}, "along_the_path": {"before": {"eV_against_the_top_on_the_structures_mesh": -0.99, "parting_Si1–H4_Å": 1.5, "forming_H4–Cl12_Å": 3.12, "bonded": "Cl to 1 Si"}, "top": {"eV_against_the_top_on_the_structures_mesh": 0.0, "parting_Si1–H4_Å": 2.01, "forming_H4–Cl12_Å": 1.59, "bonded": "Si to 1 Si; H to 1 Si; Cl to 1 Si"}, "after": {"eV_against_the_top_on_the_structures_mesh": -0.98, "parting_Si1–H4_Å": 3.8, "forming_H4–Cl12_Å": 1.31, "bonded": "Si to 1 Si"}}, "at_the_top": {"bonds_to_the_slab_Å": {"Si1–Si(s)": [2.5], "H4–Si(s)": [1.9], "Cl12–Si(s)": [2.46]}, "own_bonds_Å": {"Si1–H2": 1.5, "Si1–H3": 1.5, "Si1–Si5": 2.36, "Si5–H6": 1.5, "Si5–H7": 1.49, "Si5–Si8": 2.36, "Si8–H9": 1.5, "Si8–H10": 1.5, "Si8–H11": 1.5, "H4–Cl12": 1.59}, "bader_charge_e": -0.22, "bader_charges_e": {"Si1": 1.31, "Si5": 1.37, "Si8": 1.96, "Cl12": -0.46}, "work_function_eV": {"clean": 5.07, "with_it": 4.74}, "largest_move_of_a_slab_atom_Å": 0.53, "wavenumbers_cm-1": "663i 36 47 65 73 76 91 117 138 146 221 246 343 368 385 437 476 483 537 548 624 652 714 769 841 883 898 902 910 2107 2115 2116 2128 2139 2148 2164", "structure_Å": "Si1 0.00 0.00 2.26; H2 -1.19 0.84 1.91; H3 0.90 0.81 3.14; H4 1.72 -0.74 1.53; Si5 -0.62 -2.04 3.28; H6 -0.17 -1.93 4.71; H7 0.10 -3.17 2.64; Si8 -2.97 -2.28 3.22; H9 -3.38 -3.69 2.98; H10 -3.52 -1.82 4.54; H11 -3.56 -1.42 2.15; Cl12 2.92 -1.49 2.27; Si(s) 1.01 0.10 -0.02; Si(s) 3.39 -2.09 -0.07"}}, "notes": ["Si3H8* is taken as it lands from the gas, with no full bond from its Si to the slab. A form with one may be much lower, and may be the one in which it lands on another face."], "doubts": ["Some of these results are doubtful; see the notes after them."], "notes_on_the_results": {"doubts": ["SiH3SiH2SiH2* is 0.17 eV higher in rev-vdW-DF2 in the lowest pose found with no bond past the usual limit."]}, "run_times": ["a search for a fragment's poses with the learned potential PET-MAD (71 atoms): 670 s on 16 vCPUs (Intel Xeon).", "a search for a step's saddles with the learned potential PET-MAD (72 atoms): 2,814 s on 16 vCPUs (AMD EPYC).", "rev-vdW-DF2 search for a saddle and its ends in our DFT code, with the learned potential PET-MAD choosing the steps, 2 runs (72 atoms): 1,177 to 1,376 s each on 16 vCPUs (Intel Xeon).", "rev-vdW-DF2 relaxation of a slab in our DFT code (60 atoms): 35 s on 16 vCPUs (Intel Xeon).", "rev-vdW-DF2 single point on a slab in our DFT code, with a search for lower electronic states, 3 runs (60 to 72 atoms): 21 to 269 s each on 16 vCPUs (AMD EPYC, Intel Xeon).", "r²SCAN+rVV10 single point on a slab in our DFT code, with a search for lower electronic states, 2 runs (60 to 72 atoms): 94 to 193 s each on 16 vCPUs (Intel Xeon).", "optB88-vdW single point on a slab in our DFT code, with a search for lower electronic states, 2 runs (60 to 72 atoms): 38 to 136 s each on 16 vCPUs (Intel Xeon).", "RPBE single point on a slab in our DFT code, with a search for lower electronic states, 2 runs (60 to 72 atoms): 27 to 33 s each on 16 vCPUs (AMD EPYC, Intel Xeon).", "searches for saddles and their ends with a learned potential, and not DFT (72 atoms): 11 s on one shared H100.", "rev-vdW-DF2 force constants of an adsorbate by finite differences in our DFT code, 2 runs (72 atoms): 338 to 1,134 s each on 16 vCPUs (AMD EPYC, Intel Xeon)."]}